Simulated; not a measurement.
{"formula": "Hf2ZrS6", "space_group": "C2/m", "property": "quasiparticle band gap", "method": {"name": "G₀W₀ from r²SCAN, without phonons or spin–orbit coupling, but for the values that name the coupling", "program": "dft", "known_error": "In our tests on nine chalcogenides, nitrides and silicides of early transition metals, G₀W₀ from r²SCAN missed the measured gap by 0.15 eV on average, and was usually too wide."}, "notes": ["For the gap with spin–orbit coupling, each band edge is moved as the coupling moves it in r²SCAN.", "The DFT code gives the quasiparticle levels, and our own scripts extrapolate them in plane waves and k-points and interpolate them onto a denser mesh of k-points.", "Coordinates of k are in the reciprocal axes of the conventional cell."], "values": {"band_gap_eV": 2.02, "gap_type": "indirect", "valence_top_at": "near k = (0, 0.12, 0)", "conduction_bottom_at": "zone-boundary point k = (1, 0, 0)", "least_direct_gap_eV": 2.14, "least_direct_gap_at": "near k = (0.32, 0.01, 0.09)", "numerical_error_eV": 0.06, "quasiparticle_weight_at_valence_top": 0.76, "quasiparticle_weight_at_conduction_bottom": 0.77, "gap_between_the_same_states_in_r²SCAN_eV": 1.21, "gap_between_the_same_states_with_bare_exchange_eV": 7.7, "band_gap_with_spin_orbit_eV": 2.01, "least_direct_gap_with_spin_orbit_eV": 2.13}, "structure": {"cell": {"a": 15.978, "b": 3.648, "c": 7.338, "beta": 103.73}, "sites": [["Hf", "4i", 0.3328, 0, 0.6663], ["Zr", "2a", 0, 0, 0], ["S", "4i", 0.1654, 0, 0.0913], ["S", "4i", 0.1691, 0, 0.5766], ["S", "4i", 0.4965, 0, 0.7533]], "relaxed_in": "r²SCAN+rVV10", "starting_structure": "a calculated one from the Alexandria database"}, "ground_state": {"method": "r²SCAN+rVV10", "program": "dft", "energy_above_hull_meV_per_atom": 8, "band_gap_eV": 1.18, "band_gap_with_spin_orbit_eV": 1.17, "magnetic_order": "none"}, "notes_on_the_results": {"notes": ["G₀W₀ starts from r²SCAN without rVV10, whose gap on this structure is 1.20 eV.", "On 80 k-points, with the screening and the empty bands cut off at 100 eV, G₀W₀'s gap is an unconverged 1.91 eV. Extrapolating the mesh, from 30 and 80 points, changes that by 0.00 eV. Extrapolating the basis, by runs with harder PAW files and cutoffs of up to 260 eV on a coarser mesh, and by a remainder that is fitted to higher cutoffs in small cells, changes it by +0.11 eV. An edge lies between the mesh's points, where the correction is interpolated. The numerical error is about ±0.06 eV, mostly from the basis.", "Spin–orbit coupling changes r²SCAN's gap by under 0.02 eV.", "The remaining notes are on the crystal's structure and ground state.", "Another structure of this formula, one from our own calculations in space group P-31m, lies 7 meV per atom below the crystal."]}, "run_times": {"this_property": ["G₀W₀@r²SCAN quasiparticle energies with their ground state, 2 runs (9 atoms): 25 s (30 k-points, 522 bands, 100 eV screening cutoff) and 94 s (6 k-points, 2,028 bands, 260 eV screening cutoff) on 16 vCPUs (Intel Xeon).", "G₀W₀@r²SCAN quasiparticle energies with their ground state (9 atoms, 80 k-points, 522 bands, 100 eV screening cutoff): 55 s on 60 vCPUs (Intel Xeon).", "G₀W₀@r²SCAN quasiparticle energies with their ground state, 3 runs (9 atoms, 6 k-points): from 20 s (522 bands, 100 eV screening cutoff) to 62 s (1,050 bands, 165 eV screening cutoff) on 4 vCPUs (Intel Xeon), summing to 1.9 min.", "r²SCAN+rVV10 single point with band energies, 2 runs (9 atoms, 60 k-points): 10 s (bands at 3 k-points) and 14 s (bands at 31 k-points) on 4 vCPUs (Intel Xeon).", "r²SCAN single point, 2 runs (9 atoms): 8 s (60 k-points) and 15 s (200 k-points) on 4 vCPUs (AMD EPYC).", "r²SCAN single point with band energies, 4 runs (9 atoms, 60 k-points): from 10 s (bands at 15 k-points) to 22 s (bands at 105 k-points) on 4 vCPUs (AMD EPYC), summing to 61 s.", "r²SCAN+SOC single point with band energies (9 atoms, 60 k-points, with a search for the band edges over many further k-points): 26 s on 16 vCPUs (Intel Xeon).", "r²SCAN single point with band energies (9 atoms, 60 k-points, bands at 3 k-points): 14 s on 4 vCPUs (Intel Xeon).", "Together these used 1.8 vCPU-hours."]}}